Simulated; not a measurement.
{"formula": "AgRuO3", "space_group": "R-3c", "property": "altermagnetism and spin splitting", "method": {"name": "r²SCAN", "program": "dft", "known_error": "Its classing of a given order agreed with a second analysis for all 137 antiferromagnets in our tests, so it is as sure as the calculated order and structure."}, "notes": ["The remaining notes are on the crystal's structure and ground state.", "r²SCAN can choose the wrong magnetic order, or give one to a crystal that really has none."], "caution": "The crystal's structure or ground state is in some doubt; see the notes after the results.", "structure": {"cell": {"a": 5.23, "c": 32.234}, "sites": [["Ag", "12c", 0, 0, 0.0694], ["Ru", "12c", 0, 0, 0.1687], ["O", "36f", 0.006, 0.3833, 0.0331]], "relaxed_in": "r²SCAN", "starting_structure": "a calculated one from the Open Quantum Materials Database"}, "values": {"is_altermagnet": false, "largest_spin_moment_within_a_sphere_μB": 1.35, "best_other_order_less_best_altermagnet_meV_per_magnetic_atom": -98}, "ground_state": {"method": "r²SCAN", "program": "dft", "energy_above_hull_meV_per_atom": 0, "magnetic_order": "antiferromagnetic"}, "notes_on_the_results": {"notes": ["In the calculated order, spins are opposed in all of the Ru–Ru pairs at 3.02 Å. The real crystal's pattern can be another.", "It isn't an altermagnet, since an inversion takes one spin's atoms to the other's, which makes the two spins' bands the same at every k-point. Of the orders that were searched, the best altermagnet lies 98 meV per Ru higher. That compares the best order of each sort on the structure and k-points of the search's rougher runs, and so leaves out what each gains by relaxing.", "The remaining notes are on the crystal's structure and ground state.", "Without a U, the gap in r²SCAN of a compound with moments on an open d shell can be several times too narrow.", "The ground state leaves out spin–orbit coupling, which is strong on Ru, and can change or remove the moments, and with them the order and any gap."]}}